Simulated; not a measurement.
{"material": "Sc₂Pt on InGaP₂(001)", "family": "metallic compounds on III–V and II–VI semiconductors", "design": {"semiconductor": "InGaP2", "face": "(001)", "contact": "Sc2Pt"}, "name": "Sc₂Pt on InGaP₂(001)", "semiconductor": "InGaP2", "semiconductor_face": "(001)", "contact": "Sc2Pt", "contact_structure": "relaxed from COD 2106085", "contact_space_group": "Pnma", "spin": "none, so any magnetic order is left out", "terminating_element": null, "segregated_element": null, "method": "Periodic cells of alternating semiconductor and contact, each with two interfaces and its own orientation of the contact, which takes the strain. The learned potential PET-MAD chose each cell's endings and arrangement. Our DFT code then relaxed all but the semiconductor's middle in r²SCAN (PAW, 480 eV). A barrier joins r²SCAN's Fermi level to the bulk's HSE06 band edges through the electrostatic potential in that middle, with spin–orbit coupling in the valence edge. It and the interface energy are means of the cell's two interfaces. The interface energy is against the bulk semiconductor and the strained contact, whose strain energy is the learned potential's, at the chemical potentials given, which are in the middle of any range that is left free, and against the pure element for any added atoms. That with no reservoir has each cell at the potentials that favour it least, of those that the two crystals allow with the difference between the two mixed elements held as given. A relaxation has settled once its forces are under 0.12 eV/Å and the next step promises under 0.03 eV, or once they are under 0.35 eV/Å and two steps have gained under 0.03 eV.", "check_against_measurements": {"summary": "This method failed its comparison with measurements on such contacts. Against 47 published barriers of cleanly laid contacts on III–V crystals, nearly all pure metals and two on an antimony-covered face, it was 0.30 eV off (root mean square), and 0.19 eV too low on average. The difference between two contacts on one crystal was 0.22 eV off, which is worse than the 0.17 eV of predicting none, though the difference between two semiconductors under one metal did beat that. These compounds, the ordered alloys and interface energies are unchecked. So these values are this method's, and aren't known to be a real contact's.", "properties": {}}, "notes": ["every interface is clean and at 0 K; the search lets the outer 3 to 4 Å of each crystal mix, which for a reactive metal can take up most or all of the contact, as that may be only 11 Å thick", "the search is short and can miss the lowest arrangement, and the barriers have no image lowering or band bending", "the k-mesh is shifted to leave out the zone's centre, so states at a band's very edge aren't sampled; a negative barrier means that the Fermi level lies in the band, and its size is rough", "VASP supplied the band edges' small steps from the k-mesh to the true extrema, and the spin–orbit shift", "the two mixed elements' chemical potentials differ as the energies of formation of InP and GaP do, or as nearly as the contact allows", "InGaP₂ is an ordered crystal, which stands for the alloy with equal parts"], "caution": "Some of these results are doubtful; see the notes after them.", "electron_barrier_eV": 0.45, "hole_barrier_eV": 1.29, "hse06_band_gap_eV": 1.73, "interface_energy_J_per_m2": -0.77, "interface_energy_with_no_reservoir_J_per_m2": -0.23, "values_are": "means over the cells", "cells_without_a_result": 0, "barrier_standard_error_eV": 0.14, "barrier_standard_error_is": "from the difference between a cell's two interfaces", "chemical_potentials_against_the_elements_eV": {"In": -0.35, "Ga": -0.64, "P": -0.35, "Sc": -0.81, "Pt": -1.61}, "cells": [{"contact_face": "(110)", "contact_strains_percent": [0.2, -2.6], "area_angstrom2": 64.1, "formula": "Ga16In16P37Pt13Sc31", "electron_barrier_eV": 0.49, "hole_barrier_eV": 1.25, "interface_energy_J_per_m2": -0.71, "rough_electron_barriers_at_the_semiconductors_upper_and_lower_faces_from_the_field_in_its_middle_eV": [0.22, 0.75], "k_mesh": [4, 4, 1], "largest_force_eV_per_angstrom": 0.114, "relaxation_settled": true, "thickest_mixed_layer_angstrom": 2.4, "contact_atoms": 44, "contact_atoms_over_3.6_angstrom_from_the_semiconductors": 21, "structure_from_the_learned_potential": {"lattice_angstrom": [[8.004, 0.0, 0.0], [0.0, 8.004, 0.0], [-1.39, 1.204, 37.676]], "species": ["Sc", "Sc", "Sc", "Sc", "Pt", "Pt", "Sc", "Sc", "Sc", "P", "P", "Sc", "P", "Sc", "P", "Sc", "In", "In", "In", "In", "P", "P", "P", "P", "Ga", "Ga", "Ga", "Ga", "P", "P", "P", "P", "In", "In", "In", "In", "P", "P", "P", "P", "Ga", "Ga", "Ga", "Ga", "P", "P", "P", "P", "In", "In", "In", "In", "P", "P", "P", "P", "Ga", "Ga", "Ga", "Ga", "P", "P", "P", "P", "In", "In", "In", "In", "P", "P", "P", "P", "Ga", "Ga", "Ga", "Ga", "Sc", "P", "P", "P", "Sc", "P", "Sc", "Sc", "Sc", "P", "Pt", "Sc", "Pt", "Pt", "Sc", "Sc", "Sc", "Pt", "Pt", "Sc", "Sc", "Sc", "Sc", "Pt", "Pt", "Sc", "Sc", "Sc", "Sc", "Pt", "Pt", "Sc", "Sc", "Sc", "Sc", "Pt", "Pt"], "cartesian_positions_angstrom": [[3.53, 1.215, -15.502], [4.235, 6.059, -15.232], [0.412, 2.22, -15.164], [1.142, 5.359, -14.431], [1.519, 8.076, -14.218], [5.592, 0.656, -13.887], [5.682, 3.459, -13.903], [6.504, 6.264, -12.941], [2.547, 2.99, -12.775], [0.02, 3.66, -12.86], [4.026, 5.218, -12.751], [3.356, 7.73, -12.301], [0.847, 6.9, -12.068], [7.702, 1.222, -12.114], [4.888, 1.919, -11.909], [4.511, 4.086, -10.417], [1.913, 2.176, -10.03], [1.791, 5.395, -10.048], [6.238, 6.414, -9.944], [5.917, 1.202, -9.532], [3.976, 5.96, -8.501], [7.996, 2.056, -8.329], [3.868, 2.06, -8.322], [0.066, 6.007, -8.271], [0.107, 0.026, -7.017], [-0.061, 4.036, -6.992], [4.016, 7.96, -7.071], [3.954, 4.067, -7.001], [6.038, -0.006, -5.764], [5.954, 4.004, -5.708], [2.062, 8.003, -5.703], [1.959, 4.004, -5.708], [6.003, 6.003, -4.164], [6.003, 2.001, -4.164], [2.001, 6.003, -4.164], [2.001, 2.001, -4.164], [8.004, 6.003, -2.616], [0.0, 2.001, -2.616], [4.002, 6.003, -2.616], [4.002, 2.001, -2.616], [0.0, 0.0, -1.308], [0.0, 4.002, -1.308], [4.002, 8.004, -1.308], [4.002, 4.002, -1.308], [6.003, 0.0, 0.0], [6.003, 4.002, 0.0], [2.001, 8.004, 0.0], [2.001, 4.002, 0.0], [6.003, 6.003, 1.549], [6.003, 2.001, 1.549], [2.001, 6.003, 1.549], [2.001, 2.001, 1.549], [8.004, 6.003, 3.098], [0.0, 2.001, 3.098], [4.002, 6.003, 3.098], [4.002, 2.001, 3.098], [0.0, 0.0, 4.406], [0.0, 4.002, 4.406], [4.002, 8.004, 4.406], [4.002, 4.002, 4.406], [6.015, -0.044, 5.716], [6.015, 3.971, 5.691], [1.991, 8.071, 5.726], [1.983, 3.996, 5.779], [5.928, 1.976, 7.193], [2.037, 6.077, 7.218], [6.075, 5.938, 7.234], [1.932, 2.006, 7.373], [4.05, 5.909, 8.715], [4.012, 1.867, 8.882], [0.088, 6.087, 8.879], [7.82, 1.974, 8.936], [4.479, 7.786, 10.066], [0.125, 4.067, 10.126], [3.88, 3.97, 10.089], [7.234, 7.907, 10.17], [5.91, 2.296, 11.005], [1.966, 3.565, 11.5], [6.643, 4.672, 11.945], [3.263, 7.041, 11.968], [0.904, 6.044, 12.222], [-0.031, 0.602, 12.424], [5.638, 7.545, 12.813], [4.157, 4.599, 12.731], [2.375, 1.361, 13.186], [4.852, 2.006, 13.416], [1.729, 4.083, 13.937], [7.306, 2.644, 14.042], [6.796, 5.291, 14.312], [2.71, 6.814, 14.396], [0.081, 7.497, 15.055], [4.959, 6.515, 15.787], [3.96, 3.321, 15.518], [5.47, 1.171, 15.914], [1.309, 2.503, 16.105], [1.837, 5.27, 16.382], [2.68, 0.406, 16.772], [6.862, 4.335, 16.927], [7.538, 1.178, 17.554], [0.022, 6.58, 17.884], [4.128, 5.007, 17.933], [4.708, 2.333, 18.349], [5.369, 7.217, 18.914], [1.581, 3.17, 18.868], [2.252, 6.462, 19.36], [2.868, 1.031, 19.881], [6.878, 2.555, 19.834], [7.39, 5.202, 20.105], [0.178, 0.418, 20.716], [4.234, 4.332, 20.64], [5.153, 1.078, 21.485], [5.505, 6.406, 21.677], [1.573, 5.046, 21.672]]}, "structure_relaxed_in_r2scan": {"lattice_angstrom": [[8.004, 0.0, 0.0], [0.0, 8.004, 0.0], [-1.367, 1.192, 37.714]], "species": ["Sc", "Sc", "Sc", "Sc", "Pt", "Pt", "Sc", "Sc", "Sc", "P", "P", "Sc", "P", "Sc", "P", "Sc", "In", "In", "In", "In", "P", "P", "P", "P", "Ga", "Ga", "Ga", "Ga", "P", "P", "P", "P", "In", "In", "In", "In", "P", "P", "P", "P", "Ga", "Ga", "Ga", "Ga", "P", "P", "P", "P", "In", "In", "In", "In", "P", "P", "P", "P", "Ga", "Ga", "Ga", "Ga", "P", "P", "P", "P", "In", "In", "In", "In", "P", "P", "P", "P", "Ga", "Ga", "Ga", "Ga", "Sc", "P", "P", "P", "Sc", "P", "Sc", "Sc", "Sc", "P", "Pt", "Sc", "Pt", "Pt", "Sc", "Sc", "Sc", "Pt", "Pt", "Sc", "Sc", "Sc", "Sc", "Pt", "Pt", "Sc", "Sc", "Sc", "Sc", "Pt", "Pt", "Sc", "Sc", "Sc", "Sc", "Pt", "Pt"], "cartesian_positions_angstrom": [[3.546, 1.191, -15.526], [4.218, 6.033, -15.255], [0.402, 2.218, -15.178], [1.146, 5.353, -14.455], [1.532, 8.088, -14.233], [5.608, 0.671, -13.897], [5.715, 3.466, -13.909], [6.497, 6.254, -12.931], [2.571, 2.937, -12.838], [0.058, 3.656, -12.846], [4.006, 5.21, -12.75], [3.382, 7.757, -12.353], [0.856, 6.88, -12.074], [7.741, 1.226, -12.132], [4.931, 1.907, -11.901], [4.558, 4.101, -10.489], [1.922, 2.157, -10.06], [1.792, 5.353, -10.091], [6.238, 6.426, -9.951], [5.892, 1.202, -9.526], [3.973, 5.964, -8.491], [8.002, 2.052, -8.343], [3.85, 2.044, -8.295], [0.084, 5.996, -8.272], [0.086, 0.02, -7.034], [-0.059, 4.028, -7.004], [3.981, 7.953, -7.062], [3.96, 4.056, -7.011], [6.022, -0.006, -5.756], [5.956, 4.008, -5.699], [2.034, 8.004, -5.686], [1.961, 4.005, -5.699], [6.003, 6.003, -4.164], [6.003, 2.001, -4.164], [2.001, 6.003, -4.164], [2.001, 2.001, -4.164], [8.004, 6.003, -2.616], [0.0, 2.001, -2.616], [4.002, 6.003, -2.616], [4.002, 2.001, -2.616], [0.0, 0.0, -1.308], [0.0, 4.002, -1.308], [4.002, 8.004, -1.308], [4.002, 4.002, -1.308], [6.003, 0.0, 0.0], [6.003, 4.002, 0.0], [2.001, 8.004, 0.0], [2.001, 4.002, 0.0], [6.003, 6.003, 1.549], [6.003, 2.001, 1.549], [2.001, 6.003, 1.549], [2.001, 2.001, 1.549], [8.004, 6.003, 3.098], [0.0, 2.001, 3.098], [4.002, 6.003, 3.098], [4.002, 2.001, 3.098], [0.0, 0.0, 4.406], [0.0, 4.002, 4.406], [4.002, 8.004, 4.406], [4.002, 4.002, 4.406], [6.01, -0.039, 5.715], [6.011, 3.972, 5.685], [1.987, 8.06, 5.708], [1.986, 3.997, 5.773], [5.919, 1.982, 7.224], [2.036, 6.078, 7.241], [6.074, 5.937, 7.247], [1.912, 1.99, 7.374], [4.051, 5.903, 8.722], [3.971, 1.846, 8.864], [0.071, 6.074, 8.861], [7.828, 1.978, 8.911], [4.509, 7.783, 10.083], [0.105, 4.073, 10.155], [3.915, 3.944, 10.072], [7.256, 7.91, 10.186], [5.919, 2.325, 11.022], [1.974, 3.599, 11.458], [6.669, 4.777, 11.995], [3.302, 7.069, 12.008], [0.911, 6.088, 12.278], [-0.021, 0.642, 12.418], [5.686, 7.552, 12.846], [4.201, 4.585, 12.685], [2.396, 1.414, 13.068], [4.875, 2.015, 13.406], [1.769, 4.06, 13.911], [7.309, 2.668, 14.068], [6.851, 5.312, 14.381], [2.773, 6.892, 14.448], [0.115, 7.551, 15.046], [5.027, 6.494, 15.852], [3.993, 3.374, 15.495], [5.402, 1.147, 15.842], [1.255, 2.521, 16.115], [1.842, 5.267, 16.381], [2.653, 0.444, 16.799], [6.867, 4.326, 17.006], [7.461, 1.176, 17.538], [0.002, 6.591, 17.881], [4.122, 4.978, 17.921], [4.68, 2.313, 18.344], [5.354, 7.174, 18.974], [1.545, 3.125, 18.904], [2.221, 6.428, 19.355], [2.872, 0.993, 19.887], [6.867, 2.566, 19.813], [7.402, 5.231, 20.135], [0.19, 0.444, 20.719], [4.223, 4.334, 20.65], [5.156, 1.078, 21.495], [5.474, 6.38, 21.742], [1.571, 5.012, 21.679]]}}, {"contact_face": "(101)", "contact_strains_percent": [5.2, -3.6], "area_angstrom2": 96.1, "formula": "Ga24In24P58Pt26Sc53", "electron_barrier_eV": 0.41, "hole_barrier_eV": 1.32, "interface_energy_J_per_m2": -0.82, "rough_electron_barriers_at_the_semiconductors_upper_and_lower_faces_from_the_field_in_its_middle_eV": [0.32, 0.5], "k_mesh": [4, 4, 1], "largest_force_eV_per_angstrom": 0.089, "relaxation_settled": true, "thickest_mixed_layer_angstrom": 5.7, "contact_atoms": 79, "contact_atoms_over_3.6_angstrom_from_the_semiconductors": 34, "structure_from_the_learned_potential": {"lattice_angstrom": [[4.002, 8.004, 0.0], [-8.004, 8.004, 0.0], [0.919, -4.164, 41.417]], "species": ["Pt", "Pt", "P", "Sc", "Sc", "Pt", "Sc", "Pt", "Pt", "P", "P", "Sc", "Sc", "P", "P", "Sc", "Sc", "Sc", "Sc", "Sc", "Pt", "P", "P", "P", "In", "Sc", "In", "In", "In", "In", "In", "P", "P", "P", "P", "P", "P", "Ga", "Ga", "Ga", "Ga", "Ga", "Ga", "P", "P", "P", "P", "P", "P", "In", "In", "In", "In", "In", "In", "P", "P", "P", "P", "P", "P", "Ga", "Ga", "Ga", "Ga", "Ga", "Ga", "P", "P", "P", "P", "P", "P", "In", "In", "In", "In", "In", "In", "P", "P", "P", "P", "P", "P", "Ga", "Ga", "Ga", "Ga", "Ga", "Ga", "P", "P", "P", "P", "P", "P", "In", "In", "In", "In", "In", "In", "P", "P", "P", "P", "P", "P", "Ga", "Ga", "Ga", "Ga", "Ga", "Ga", "P", "P", "Sc", "P", "Sc", "Sc", "Sc", "P", "Pt", "P", "Sc", "Sc", "Sc", "Sc", "Pt", "P", "P", "Pt", "P", "Pt", "Sc", "Sc", "Pt", "Pt", "Sc", "Sc", "Sc", "Sc", "Sc", "Sc", "Pt", "Pt", "Pt", "Pt", "Sc", "Sc", "Sc", "Sc", "Sc", "Sc", "Pt", "Pt", "Sc", "Sc", "Sc", "Sc", "Pt", "Pt", "Sc", "Sc", "Sc", "Sc", "Sc", "Sc", "Pt", "Pt", "Pt", "Pt", "Sc", "Sc", "Sc", "Sc", "Sc", "Sc", "Pt", "Pt", "Sc", "Sc", "Sc", "Sc"], "cartesian_positions_angstrom": [[0.371, 6.76, -16.542], [-1.974, 2.406, -15.622], [-3.7, 13.428, -15.768], [-0.631, 4.721, -15.221], [2.965, 7.779, -15.299], [-5.941, 12.886, -15.129], [-6.239, 9.963, -14.71], [-1.783, 12.447, -14.789], [-3.614, 8.505, -14.467], [-1.798, 6.909, -13.954], [-0.044, 10.928, -14.049], [0.208, 8.432, -14.322], [-3.503, 5.205, -13.147], [-7.639, 8.213, -13.193], [1.09, 3.927, -13.153], [-1.306, 2.381, -12.993], [-2.512, 10.612, -12.875], [-4.408, 13.539, -12.964], [-5.273, 8.025, -12.361], [-0.088, 5.995, -12.144], [2.029, 7.795, -12.272], [-1.84, 13.288, -11.937], [-5.153, 10.769, -12.132], [-2.053, 4.268, -11.171], [-2.14, 9.483, -10.15], [-0.362, 12.024, -10.094], [1.996, 9.599, -10.107], [2.129, 6.27, -10.027], [-2.051, 6.579, -9.737], [-6.103, 6.735, -9.729], [-5.956, 9.692, -9.794], [-0.036, 9.981, -8.448], [-4.059, 5.95, -8.265], [-0.063, 2.022, -8.417], [0.075, 6.018, -8.421], [-3.925, 9.978, -8.325], [-4.042, 14.047, -8.295], [-3.978, 3.923, -6.953], [-4.023, 8.06, -6.944], [-3.978, 11.987, -7.036], [-0.042, 0.066, -7.015], [0.023, 4.013, -7.099], [0.023, 7.979, -7.05], [-1.993, 11.999, -5.71], [-6.041, 8.003, -5.706], [-5.996, 12.002, -5.745], [1.98, 8.027, -5.714], [-1.957, 3.998, -5.737], [-1.98, 7.994, -5.731], [-2.001, 10.005, -4.164], [-6.003, 6.003, -4.164], [-6.003, 10.005, -4.164], [2.001, 6.003, -4.164], [-2.001, 2.001, -4.164], [-2.001, 6.003, -4.164], [0.0, 10.005, -2.616], [-4.002, 6.003, -2.616], [-4.002, 10.005, -2.616], [-4.002, 14.007, -2.616], [0.0, 2.001, -2.616], [0.0, 6.003, -2.616], [-4.002, 4.002, -1.308], [-4.002, 8.004, -1.308], [-4.002, 12.006, -1.308], [0.0, 0.0, -1.308], [0.0, 4.002, -1.308], [0.0, 8.004, -1.308], [-2.001, 12.006, 0.0], [-6.003, 8.004, 0.0], [-6.003, 12.006, 0.0], [2.001, 8.004, 0.0], [-2.001, 4.002, 0.0], [-2.001, 8.004, 0.0], [-2.001, 10.005, 1.549], [-6.003, 6.003, 1.549], [-6.003, 10.005, 1.549], [2.001, 6.003, 1.549], [-2.001, 2.001, 1.549], [-2.001, 6.003, 1.549], [0.0, 10.005, 3.098], [-4.002, 6.003, 3.098], [-4.002, 10.005, 3.098], [-4.002, 14.007, 3.098], [0.0, 2.001, 3.098], [0.0, 6.003, 3.098], [-4.002, 4.002, 4.406], [-4.002, 8.004, 4.406], [-4.002, 12.006, 4.406], [0.0, 0.0, 4.406], [0.0, 4.002, 4.406], [0.0, 8.004, 4.406], [-2.002, 12.057, 5.736], [-5.974, 8.004, 5.72], [-5.978, 11.941, 5.737], [1.996, 7.976, 5.738], [-2.026, 3.996, 5.667], [-2.019, 8.036, 5.754], [-2.094, 5.961, 7.206], [-2.008, 2.025, 7.204], [2.073, 5.944, 7.249], [-2.047, 10.084, 7.277], [-5.937, 6.055, 7.305], [-5.902, 9.95, 7.321], [-0.043, 5.762, 8.667], [-0.017, 1.913, 8.726], [0.004, 10.124, 8.781], [-3.946, 14.08, 8.859], [-3.955, 10.03, 9.019], [-3.971, 5.993, 9.04], [-0.208, 7.905, 9.507], [-2.881, 7.998, 9.912], [0.186, 3.774, 10.103], [3.672, 8.05, 10.152], [-3.635, 12.252, 10.324], [-3.969, 3.956, 10.489], [1.488, 7.746, 11.31], [-5.871, 12.163, 11.388], [-5.235, 6.535, 11.578], [-1.755, 3.658, 11.561], [-0.838, 9.434, 11.728], [-0.719, 6.102, 11.736], [-4.276, 10.008, 11.852], [-6.784, 8.677, 11.868], [-1.953, 11.811, 12.119], [-2.986, 7.689, 12.337], [2.56, 9.323, 12.95], [2.633, 6.03, 13.231], [1.091, 2.918, 13.465], [-3.093, 4.182, 13.83], [-7.027, 7.494, 13.9], [0.238, 9.478, 14.028], [-1.628, 13.349, 13.938], [-4.517, 11.574, 14.253], [-0.012, 5.521, 14.114], [-1.476, 7.651, 14.206], [-4.219, 7.407, 14.743], [-2.022, 10.626, 14.734], [-0.734, 3.382, 15.465], [1.197, 7.441, 15.462], [-0.335, 0.665, 15.871], [1.647, 4.837, 16.073], [-5.097, 10.02, 16.41], [-3.12, 13.732, 16.111], [-1.489, 5.981, 16.394], [0.892, 10.134, 16.401], [-4.476, 4.816, 16.262], [-2.684, 8.753, 16.626], [-4.682, 12.14, 18.089], [-6.703, 8.224, 17.994], [-0.134, 3.093, 18.067], [1.851, 7.165, 18.083], [-4.27, 7.076, 18.07], [-2.136, 11.125, 18.076], [-3.084, 4.329, 18.607], [-1.078, 8.286, 18.713], [-0.651, 5.679, 19.056], [1.409, 9.698, 19.01], [-3.175, 13.949, 19.296], [-5.056, 9.859, 19.588], [1.728, 4.745, 20.152], [-0.251, 0.811, 20.091], [-4.781, 5.022, 20.52], [-2.677, 9.11, 20.769], [-2.434, 6.499, 21.069], [-0.22, 10.444, 20.93], [-1.177, 3.683, 21.451], [0.813, 7.509, 21.421], [-5.539, 7.379, 21.485], [-3.172, 11.734, 21.439], [-4.65, 14.52, 21.504], [-6.709, 10.495, 21.631], [-0.804, 5.894, 23.178], [1.13, 9.888, 23.228], [-4.169, 4.673, 23.175], [-1.609, 8.844, 23.221], [-0.306, 0.811, 23.129], [1.742, 4.704, 23.384], [-3.258, 13.875, 23.86], [-4.698, 9.668, 23.444], [-4.953, 7.067, 24.069], [-2.472, 11.334, 24.002], [0.9, 7.562, 24.704], [-1.236, 3.53, 24.729], [-2.504, 6.53, 25.238], [-0.39, 10.734, 25.654]]}, "structure_relaxed_in_r2scan": {"lattice_angstrom": [[4.002, 8.004, 0.0], [-8.004, 8.004, 0.0], [0.969, -4.337, 41.435]], "species": ["Pt", "Pt", "P", "Sc", "Sc", "Pt", "Sc", "Pt", "Pt", "P", "P", "Sc", "Sc", "P", "P", "Sc", "Sc", "Sc", "Sc", "Sc", "Pt", "P", "P", "P", "In", "Sc", "In", "In", "In", "In", "In", "P", "P", "P", "P", "P", "P", "Ga", "Ga", "Ga", "Ga", "Ga", "Ga", "P", "P", "P", "P", "P", "P", "In", "In", "In", "In", "In", "In", "P", "P", "P", "P", "P", "P", "Ga", "Ga", "Ga", "Ga", "Ga", "Ga", "P", "P", "P", "P", "P", "P", "In", "In", "In", "In", "In", "In", "P", "P", "P", "P", "P", "P", "Ga", "Ga", "Ga", "Ga", "Ga", "Ga", "P", "P", "P", "P", "P", "P", "In", "In", "In", "In", "In", "In", "P", "P", "P", "P", "P", "P", "Ga", "Ga", "Ga", "Ga", "Ga", "Ga", "P", "P", "Sc", "P", "Sc", "Sc", "Sc", "P", "Pt", "P", "Sc", "Sc", "Sc", "Sc", "Pt", "P", "P", "Pt", "P", "Pt", "Sc", "Sc", "Pt", "Pt", "Sc", "Sc", "Sc", "Sc", "Sc", "Sc", "Pt", "Pt", "Pt", "Pt", "Sc", "Sc", "Sc", "Sc", "Sc", "Sc", "Pt", "Pt", "Sc", "Sc", "Sc", "Sc", "Pt", "Pt", "Sc", "Sc", "Sc", "Sc", "Sc", "Sc", "Pt", "Pt", "Pt", "Pt", "Sc", "Sc", "Sc", "Sc", "Sc", "Sc", "Pt", "Pt", "Sc", "Sc", "Sc", "Sc"], "cartesian_positions_angstrom": [[0.281, 6.864, -16.682], [-2.112, 2.534, -15.649], [-3.77, 13.504, -15.839], [-0.808, 4.953, -15.236], [2.942, 7.864, -15.323], [-6.016, 13.11, -15.164], [-6.228, 10.126, -14.522], [-1.905, 12.556, -14.665], [-3.669, 8.609, -14.508], [-1.928, 7.04, -13.803], [-0.063, 10.934, -14.08], [0.146, 8.399, -14.366], [-3.55, 5.198, -13.159], [-7.7, 8.284, -13.216], [0.753, 4.156, -13.302], [-1.343, 2.442, -13.057], [-2.336, 10.527, -12.826], [-4.574, 13.368, -12.937], [-5.391, 7.874, -12.41], [-0.195, 6.102, -12.073], [1.988, 7.832, -12.304], [-1.914, 13.218, -11.962], [-4.826, 10.428, -12.163], [-2.109, 4.27, -11.166], [-2.054, 9.402, -10.103], [-0.407, 11.963, -10.095], [2.035, 9.583, -10.112], [2.136, 6.245, -10.059], [-2.08, 6.525, -9.673], [-6.122, 6.726, -9.735], [-5.856, 9.679, -9.852], [0.037, 9.985, -8.403], [-4.098, 5.929, -8.253], [0.013, 2.006, -8.455], [0.094, 6.005, -8.408], [-3.872, 9.956, -8.301], [-4.047, 14.027, -8.284], [-3.953, 3.909, -6.936], [-4.021, 8.045, -6.935], [-3.962, 11.974, -7.036], [-0.022, 0.056, -7.036], [0.056, 3.991, -7.122], [0.038, 7.965, -7.051], [-1.978, 11.995, -5.701], [-6.036, 8.005, -5.695], [-5.979, 11.999, -5.736], [2.0, 8.023, -5.709], [-1.926, 3.998, -5.73], [-1.972, 7.99, -5.721], [-2.001, 10.005, -4.164], [-6.003, 6.003, -4.164], [-6.003, 10.005, -4.164], [2.001, 6.003, -4.164], [-2.001, 2.001, -4.164], [-2.001, 6.003, -4.164], [0.0, 10.005, -2.616], [-4.002, 6.003, -2.616], [-4.002, 10.005, -2.616], [-4.002, 14.007, -2.616], [0.0, 2.001, -2.616], [0.0, 6.003, -2.616], [-4.002, 4.002, -1.308], [-4.002, 8.004, -1.308], [-4.002, 12.006, -1.308], [0.0, 0.0, -1.308], [0.0, 4.002, -1.308], [0.0, 8.004, -1.308], [-2.001, 12.006, 0.0], [-6.003, 8.004, 0.0], [-6.003, 12.006, 0.0], [2.001, 8.004, 0.0], [-2.001, 4.002, 0.0], [-2.001, 8.004, 0.0], [-2.001, 10.005, 1.549], [-6.003, 6.003, 1.549], [-6.003, 10.005, 1.549], [2.001, 6.003, 1.549], [-2.001, 2.001, 1.549], [-2.001, 6.003, 1.549], [0.0, 10.005, 3.098], [-4.002, 6.003, 3.098], [-4.002, 10.005, 3.098], [-4.002, 14.007, 3.098], [0.0, 2.001, 3.098], [0.0, 6.003, 3.098], [-4.002, 4.002, 4.406], [-4.002, 8.004, 4.406], [-4.002, 12.006, 4.406], [0.0, 0.0, 4.406], [0.0, 4.002, 4.406], [0.0, 8.004, 4.406], [-1.995, 12.084, 5.729], [-5.975, 8.019, 5.714], [-5.978, 11.955, 5.731], [1.997, 7.979, 5.716], [-2.023, 3.989, 5.654], [-2.015, 8.047, 5.746], [-2.084, 5.961, 7.193], [-2.001, 2.019, 7.204], [2.086, 5.958, 7.258], [-2.021, 10.11, 7.284], [-5.922, 6.084, 7.333], [-5.868, 9.958, 7.338], [-0.038, 5.773, 8.643], [0.002, 1.914, 8.699], [0.028, 10.117, 8.783], [-3.942, 14.108, 8.862], [-3.917, 10.084, 9.001], [-3.933, 6.017, 9.013], [-0.274, 7.9, 9.53], [-2.916, 8.033, 9.932], [0.176, 3.773, 10.063], [3.678, 8.079, 10.158], [-3.65, 12.283, 10.326], [-3.977, 3.971, 10.478], [1.484, 7.736, 11.28], [-5.901, 12.195, 11.346], [-5.213, 6.547, 11.565], [-1.741, 3.642, 11.554], [-0.812, 9.426, 11.75], [-0.658, 6.054, 11.746], [-4.276, 10.066, 11.944], [-6.772, 8.694, 11.875], [-1.955, 11.79, 12.095], [-2.972, 7.675, 12.312], [2.578, 9.295, 12.92], [2.573, 6.016, 13.306], [1.053, 2.999, 13.44], [-3.081, 4.199, 13.814], [-7.156, 7.391, 13.833], [0.248, 9.435, 14.044], [-1.604, 13.378, 13.885], [-4.594, 11.49, 14.436], [-0.026, 5.51, 14.142], [-1.502, 7.606, 14.158], [-4.235, 7.432, 14.684], [-2.025, 10.596, 14.655], [-0.794, 3.35, 15.45], [1.158, 7.474, 15.473], [-0.368, 0.632, 15.84], [1.596, 4.814, 16.11], [-5.08, 9.973, 16.504], [-3.114, 13.666, 16.05], [-1.5, 6.016, 16.405], [0.867, 10.132, 16.412], [-4.434, 4.771, 16.264], [-2.632, 8.724, 16.61], [-4.681, 12.147, 18.072], [-6.702, 8.233, 17.959], [-0.172, 3.066, 18.073], [1.782, 7.169, 18.103], [-4.284, 7.085, 18.035], [-2.148, 11.136, 18.073], [-3.071, 4.322, 18.61], [-1.097, 8.313, 18.772], [-0.612, 5.682, 19.028], [1.432, 9.699, 19.047], [-3.193, 13.975, 19.256], [-5.07, 9.864, 19.636], [1.744, 4.737, 20.148], [-0.212, 0.788, 20.093], [-4.791, 5.038, 20.467], [-2.714, 9.123, 20.817], [-2.394, 6.467, 21.016], [-0.254, 10.451, 20.95], [-1.179, 3.623, 21.468], [0.862, 7.502, 21.442], [-5.544, 7.325, 21.532], [-3.174, 11.793, 21.449], [-4.578, 14.487, 21.557], [-6.72, 10.495, 21.655], [-0.83, 5.893, 23.182], [1.036, 9.908, 23.303], [-4.132, 4.699, 23.165], [-1.622, 8.734, 23.193], [-0.402, 0.779, 23.13], [1.735, 4.736, 23.409], [-3.214, 13.853, 23.97], [-4.68, 9.681, 23.346], [-4.917, 7.06, 24.124], [-2.432, 11.272, 23.986], [0.84, 7.586, 24.763], [-1.251, 3.516, 24.752], [-2.449, 6.486, 25.291], [-0.382, 10.671, 25.657]]}}], "notes_on_the_results": {"notes": ["in cells 1 and 2 the two interfaces together are rich in the semiconductor's anions, as the search could choose among a face's endings and add atoms; a real contact with fewer to draw on could have another barrier", "in all of its cells the two crystals have mixed, so the interface isn't abrupt: the barrier there is that of the mixed layer found, and not of the contact's own crystal and face, and the interface energy includes the heat of that reaction, as far as this thin cell and short search let it go", "the search could add or remove atoms at the chemical potentials given, as if from a reservoir, and the interface energy includes what that gained; had the two crystals been their only source, with pure elements left over or the alloy's proportions shifted, the same cells would give −0.23 J/m², or less if those elements reacted in turn", "along (001) this ordered alloy is a stack of pure planes, and the search tried only three of each face's four endings, so which parent compound's layer meets the contact, and a surplus of up to a plane, may come from that limit or from only a slight preference"]}, "run_times": ["structure search with the learned potential PET-MAD, 2 runs (113 to 185 atoms): 582 to 652 s each on 16 vCPUs (AMD EPYC).", "r²SCAN relaxation in our DFT code, 2 runs (113 to 185 atoms): 117 to 409 s each on 16 vCPUs (AMD EPYC, Intel Xeon).", "r²SCAN single point in our DFT code (113 atoms): 510 s on 16 vCPUs (AMD EPYC).", "r²SCAN single point in our DFT code (185 atoms): 228 s on 60 vCPUs (AMD EPYC)."]}